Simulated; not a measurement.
{"formula": "MgZrIrPd", "space_group": "F-43m", "property": "optical response and colour of a metal", "method": {"name": "r²SCAN", "program": "dft", "known_error": "In our tests on 21 metals, its reflectance near 633 nm missed the measured one by 4 percentage points in the median, but by 19 to 28 in copper, TiN and AuAl₂, and in an earlier test by 38 in VN."}, "notes": ["The spectrum is that of independent particles, without local fields or spin–orbit coupling. The free electrons' damping isn't calculated, but taken as 0.1 eV. The transitions between bands are smeared by 0.1 eV, and their lifetimes, which would smooth peaks and dips, are left out.", "A reflectance is a flat surface's at normal incidence, and the colour is that of its mirror reflection in daylight. They and ε are means over polarisations. The film is free-standing and has that mean ε, and the sunlight is AM1.5G. The sphere is far smaller than the wavelength, and a value for a range is a mean over photon energy. The dip is the lowest clear local minimum from 390 to 750 nm, and its place is only rough.", "The lowest plasmon is taken as the first energy at which ε₁ rises through zero with an ε₂ under 2, or under 5 if that zero is sharp. The strongest peak of energy loss can lie far higher. Over 8 eV ε₁ often grazes zero, so the plasmon can be many eV wide, and another zero could have counted. Its energy hasn't been tested against measurement."], "values": {"unscreened_plasma_energy_of_free_electrons_eV": 5.56, "lowest_plasmon_eV": 12.74, "interband_onset_eV": null, "reflectance_percent": {"450 nm": 40, "550 nm": 39, "633 nm": 48, "650 nm": 51}, "permittivity_at_633_nm": {"ε1": -2.6, "ε2": 9.5}, "dip_in_reflectance": {"wavelength_nm": 520, "reflectance_percent": 38}, "interband_ε2": {"0.5 eV": 48, "0.75 eV": 46, "1 eV": 38, "1.25 eV": 28, "1.5 eV": 13, "2 eV": 9.1, "3 eV": 15, "5 eV": 12}, "plasmonic_quality_−ε1/ε2_at_633_nm": 0.27, "colour_CIELAB": {"L*": 70, "a*": 7, "b*": 0, "C*": 7}, "sunlight_absorbed_by_an_opaque_piece_percent": 40, "daylight_through_a_10_nm_film_percent": 41, "absorption_of_a_small_sphere_in_water_um2_per_um3": {"400 to 700 nm": 18, "700 to 1350 nm": 5.9}, "mean_interband_ε2_from_800_to_2500_nm": 36}, "structure": {"cell": {"a": 6.45}, "sites": [["Mg", "4a", 0, 0, 0], ["Zr", "4b", 0.5, 0.5, 0.5], ["Ir", "4c", 0.25, 0.25, 0.25], ["Pd", "4d", 0.75, 0.75, 0.75]], "relaxed_in": "r²SCAN", "starting_structure": "a calculated one from the Alexandria database"}, "ground_state": {"method": "r²SCAN", "program": "dft", "energy_above_hull_meV_per_atom": 67, "magnetic_order": "none"}, "notes_on_the_results": {"notes": ["The mean ε₁ first rises through zero at 2.12 eV, but with an ε₂ of 9.6 that is too damped to count as a plasmon. The lowest zero that is sharp, or has little loss, is the plasmon at 12.74 eV.", "Up to 8 eV, the mean ε₂ of the transitions between bands has local peaks of 60 at 0.6 eV, 15 at 3.0 eV and 14 at 4.8 eV. It is already over 1 at 0.3 eV, the lowest energy that is looked at, so no onset is given. A clear window, in which it stays under 1 just above the plasmon, is looked for only where the plasmon lies under 5 eV.", "Between 0.5 and 5 eV, a small sphere of it in water absorbs with its most prominent peak at 1.99 eV, where its cross-section for each volume is 22 μm² per μm³ and ε is −2.0 + 9.5i. By 5 eV that cross-section has risen further, to 43. The sphere's plasmon needs ε₁ near −3.5 and a small ε₂."]}, "run_times": {"this_property": ["r²SCAN single point with independent-particle optics (4 atoms, 1,024 k-points, 66 bands, k·p interpolation between the k-points): 31 s on 4 vCPUs (AMD EPYC)."]}}